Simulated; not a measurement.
{"series": "recombinative desorption, as the top layers change (reaction: H* + H* → H₂(g); crystal: Si; face: (001)-2×1; cover of the other sites: H; site: two neighbouring top atoms that aren't dimerised, of which only the first reacts)", "what_changes": "the top layers", "about": "These values are gathered from the members' own records, and the series may have further members that aren't given here. A pair of members is compared in the methods that have both. The methods disagree on it if two put it in opposite orders, each by more than any stated margin, and it's otherwise too close to tell if one is within that margin. Signs are counted likewise. A percentage is null where the mean size is within the margin. Agreement between methods doesn't show that they're right.", "quantities": [{"quantity": "the barrier from the lowest earlier minimum on the surface to the saddle, in eV", "methods_and_checks": ["Plane-wave PAW DFT on slabs in the DFT code, with no zero-point terms. A learned potential proposed the structures, r²SCAN+rVV10 converged them, and any other method is a single point on those. This sort of step missed our check against measurements. Against 6 measured barriers to the desorption of H₂ from Si, Ge and diamond, and of HCl and HBr from Ge, with zero-point terms added and the lowest of our mechanisms for each, r²SCAN+rVV10 was off by 0.33 eV on average (15% of their mean size), and too high in 4. On the same structures the error was 0.34 eV (15%) in HSE06-D3(BJ), 0.43 eV (19%) in rev-vdW-DF2, 0.49 eV (21%) in RPBE. Of 8 differences over 0.3 eV between those cases, r²SCAN+rVV10 had the right sign in 8, and was off by 0.63 eV (39%) on average. Most of the references rest on desorption peaks with an assumed prefactor, and are uncertain by about 15%. The largest misses, on diamond, are each for one mechanism. RPBE has no dispersion term, so can put a state that dispersion binds, as it does a large adsorbed molecule, far too high. The methods' agreement is therefore also counted without it. A value “on a cluster” is a hybrid's on the slab, corrected to the named method on a cluster that is cut from it, and so isn't independent of that hybrid's."], "members": [{"member": "the crystal's own, with both atoms from the first of two neighbouring top atoms that aren't dimerised (SiH–H and SiH–H)", "note": "Its own record lists a doubt.", "r²SCAN+rVV10": 1.96, "CCSD(T) on a cluster": 2.12, "HSE06-D3(BJ)": 1.98, "rev-vdW-DF2": 1.85, "RPBE": 1.89, "ωB97M-V": 2.05}, {"member": "with its top layer of Ge, with both atoms from the first of two neighbouring top atoms that aren't dimerised (GeH–H and GeH–H)", "note": "Its own record lists a doubt.", "r²SCAN+rVV10": 1.67, "CCSD(T) on a cluster": 1.8, "HSE06-D3(BJ)": 1.73, "rev-vdW-DF2": 1.53, "RPBE": 1.59, "ωB97M-V": 1.8}, {"member": "with its top three layers of Ge, with both atoms from the first of two neighbouring top atoms that aren't dimerised (GeH–H and GeH–H)", "note": "Its own record lists a doubt.", "r²SCAN+rVV10": 1.66, "CCSD(T) on a cluster": 1.83, "HSE06-D3(BJ)": 1.73, "rev-vdW-DF2": 1.5, "RPBE": 1.56, "ωB97M-V": 1.83}, {"member": "with its top two layers of Ge, with both atoms from the first of two neighbouring top atoms that aren't dimerised (GeH–H and GeH–H)", "note": "Its own record lists a doubt.", "r²SCAN+rVV10": 1.67, "CCSD(T) on a cluster": 1.82, "HSE06-D3(BJ)": 1.73, "rev-vdW-DF2": 1.51, "RPBE": 1.57, "ωB97M-V": 1.82}], "agreement": {"margin": 0.03, "all methods but CCSD(T) on a cluster and RPBE": {"on_each_member's_sign": {"agree": 4, "disagree": 0}, "on_each_pair's_order": {"agree": 3, "disagree": 0, "too_close_to_tell": 3}}, "all methods": {"on_each_member's_sign": {"agree": 4, "disagree": 0}, "on_each_pair's_order": {"agree": 3, "disagree": 0, "too_close_to_tell": 3}}, "HSE06-D3(BJ) against r²SCAN+rVV10": {"on_each_member's_sign": {"agree": 4, "disagree": 0}, "on_each_pair's_order": {"agree": 3, "disagree": 0, "too_close_to_tell": 3}, "mean_difference": 0.0525, "mean_absolute_difference_as_percent_of_the_mean_size": 3.0, "mean_absolute_difference_in_changes_between_members_as_percent_of_their_mean_size": 16.7}, "rev-vdW-DF2 against r²SCAN+rVV10": {"on_each_member's_sign": {"agree": 4, "disagree": 0}, "on_each_pair's_order": {"agree": 3, "disagree": 0, "too_close_to_tell": 3}, "mean_difference": -0.142, "mean_absolute_difference_as_percent_of_the_mean_size": 8.2, "mean_absolute_difference_in_changes_between_members_as_percent_of_their_mean_size": 18.9}, "ωB97M-V against r²SCAN+rVV10": {"on_each_member's_sign": {"agree": 4, "disagree": 0}, "on_each_pair's_order": {"agree": 3, "disagree": 0, "too_close_to_tell": 3}, "mean_difference": 0.135, "mean_absolute_difference_as_percent_of_the_mean_size": 7.8, "mean_absolute_difference_in_changes_between_members_as_percent_of_their_mean_size": 28.9}, "CCSD(T) on a cluster against r²SCAN+rVV10": {"on_each_member's_sign": {"agree": 4, "disagree": 0}, "on_each_pair's_order": {"agree": 3, "disagree": 0, "too_close_to_tell": 3}, "mean_difference": 0.153, "mean_absolute_difference_as_percent_of_the_mean_size": 8.8, "mean_absolute_difference_in_changes_between_members_as_percent_of_their_mean_size": 14.4}, "RPBE against r²SCAN+rVV10": {"on_each_member's_sign": {"agree": 4, "disagree": 0}, "on_each_pair's_order": {"agree": 3, "disagree": 0, "too_close_to_tell": 3}, "mean_difference": -0.0875, "mean_absolute_difference_as_percent_of_the_mean_size": 5.0, "mean_absolute_difference_in_changes_between_members_as_percent_of_their_mean_size": 12.2}}}, {"quantity": "the largest rise on the whole way from the reactants to the products, any desorption included, in eV", "methods_and_checks": ["Plane-wave PAW DFT on slabs in the DFT code, with no zero-point terms. A learned potential proposed the structures, r²SCAN+rVV10 converged them, and any other method is a single point on those. This sort of step missed our check against measurements. Against 6 measured barriers to the desorption of H₂ from Si, Ge and diamond, and of HCl and HBr from Ge, with zero-point terms added and the lowest of our mechanisms for each, r²SCAN+rVV10 was off by 0.33 eV on average (15% of their mean size), and too high in 4. On the same structures the error was 0.34 eV (15%) in HSE06-D3(BJ), 0.43 eV (19%) in rev-vdW-DF2, 0.49 eV (21%) in RPBE. Of 8 differences over 0.3 eV between those cases, r²SCAN+rVV10 had the right sign in 8, and was off by 0.63 eV (39%) on average. Most of the references rest on desorption peaks with an assumed prefactor, and are uncertain by about 15%. The largest misses, on diamond, are each for one mechanism. RPBE has no dispersion term, so can put a state that dispersion binds, as it does a large adsorbed molecule, far too high. The methods' agreement is therefore also counted without it. A value “on a cluster” is a hybrid's on the slab, corrected to the named method on a cluster that is cut from it, and so isn't independent of that hybrid's."], "members": [{"member": "the crystal's own, with both atoms from the first of two neighbouring top atoms that aren't dimerised (SiH–H and SiH–H)", "note": "Its own record lists a doubt.", "r²SCAN+rVV10": 1.96, "CCSD(T) on a cluster": 2.12, "HSE06-D3(BJ)": 1.98, "rev-vdW-DF2": 1.85, "RPBE": 1.89, "ωB97M-V": 2.05}, {"member": "with its top layer of Ge, with both atoms from the first of two neighbouring top atoms that aren't dimerised (GeH–H and GeH–H)", "note": "Its own record lists a doubt.", "r²SCAN+rVV10": 1.67, "CCSD(T) on a cluster": 1.8, "HSE06-D3(BJ)": 1.73, "rev-vdW-DF2": 1.53, "RPBE": 1.59, "ωB97M-V": 1.8}, {"member": "with its top three layers of Ge, with both atoms from the first of two neighbouring top atoms that aren't dimerised (GeH–H and GeH–H)", "note": "Its own record lists a doubt.", "r²SCAN+rVV10": 1.66, "CCSD(T) on a cluster": 1.83, "HSE06-D3(BJ)": 1.73, "rev-vdW-DF2": 1.5, "RPBE": 1.56, "ωB97M-V": 1.83}, {"member": "with its top two layers of Ge, with both atoms from the first of two neighbouring top atoms that aren't dimerised (GeH–H and GeH–H)", "note": "Its own record lists a doubt.", "r²SCAN+rVV10": 1.67, "CCSD(T) on a cluster": 1.82, "HSE06-D3(BJ)": 1.73, "rev-vdW-DF2": 1.51, "RPBE": 1.57, "ωB97M-V": 1.82}], "agreement": {"margin": 0.03, "all methods but CCSD(T) on a cluster and RPBE": {"on_each_member's_sign": {"agree": 4, "disagree": 0}, "on_each_pair's_order": {"agree": 3, "disagree": 0, "too_close_to_tell": 3}}, "all methods": {"on_each_member's_sign": {"agree": 4, "disagree": 0}, "on_each_pair's_order": {"agree": 3, "disagree": 0, "too_close_to_tell": 3}}, "HSE06-D3(BJ) against r²SCAN+rVV10": {"on_each_member's_sign": {"agree": 4, "disagree": 0}, "on_each_pair's_order": {"agree": 3, "disagree": 0, "too_close_to_tell": 3}, "mean_difference": 0.0525, "mean_absolute_difference_as_percent_of_the_mean_size": 3.0, "mean_absolute_difference_in_changes_between_members_as_percent_of_their_mean_size": 16.7}, "rev-vdW-DF2 against r²SCAN+rVV10": {"on_each_member's_sign": {"agree": 4, "disagree": 0}, "on_each_pair's_order": {"agree": 3, "disagree": 0, "too_close_to_tell": 3}, "mean_difference": -0.142, "mean_absolute_difference_as_percent_of_the_mean_size": 8.2, "mean_absolute_difference_in_changes_between_members_as_percent_of_their_mean_size": 18.9}, "ωB97M-V against r²SCAN+rVV10": {"on_each_member's_sign": {"agree": 4, "disagree": 0}, "on_each_pair's_order": {"agree": 3, "disagree": 0, "too_close_to_tell": 3}, "mean_difference": 0.135, "mean_absolute_difference_as_percent_of_the_mean_size": 7.8, "mean_absolute_difference_in_changes_between_members_as_percent_of_their_mean_size": 28.9}, "CCSD(T) on a cluster against r²SCAN+rVV10": {"on_each_member's_sign": {"agree": 4, "disagree": 0}, "on_each_pair's_order": {"agree": 3, "disagree": 0, "too_close_to_tell": 3}, "mean_difference": 0.153, "mean_absolute_difference_as_percent_of_the_mean_size": 8.8, "mean_absolute_difference_in_changes_between_members_as_percent_of_their_mean_size": 14.4}, "RPBE against r²SCAN+rVV10": {"on_each_member's_sign": {"agree": 4, "disagree": 0}, "on_each_pair's_order": {"agree": 3, "disagree": 0, "too_close_to_tell": 3}, "mean_difference": -0.0875, "mean_absolute_difference_as_percent_of_the_mean_size": 5.0, "mean_absolute_difference_in_changes_between_members_as_percent_of_their_mean_size": 12.2}}}, {"quantity": "the reaction energy, in eV", "methods_and_checks": ["Plane-wave PAW DFT on slabs in the DFT code, with no zero-point terms. A learned potential proposed the structures, r²SCAN+rVV10 converged them, and any other method is a single point on those. This sort of step missed our check against measurements. Against 6 measured barriers to the desorption of H₂ from Si, Ge and diamond, and of HCl and HBr from Ge, with zero-point terms added and the lowest of our mechanisms for each, r²SCAN+rVV10 was off by 0.33 eV on average (15% of their mean size), and too high in 4. On the same structures the error was 0.34 eV (15%) in HSE06-D3(BJ), 0.43 eV (19%) in rev-vdW-DF2, 0.49 eV (21%) in RPBE. Of 8 differences over 0.3 eV between those cases, r²SCAN+rVV10 had the right sign in 8, and was off by 0.63 eV (39%) on average. Most of the references rest on desorption peaks with an assumed prefactor, and are uncertain by about 15%. The largest misses, on diamond, are each for one mechanism. RPBE has no dispersion term, so can put a state that dispersion binds, as it does a large adsorbed molecule, far too high. The methods' agreement is therefore also counted without it. A value “on a cluster” is a hybrid's on the slab, corrected to the named method on a cluster that is cut from it, and so isn't independent of that hybrid's."], "members": [{"member": "the crystal's own, with both atoms from the first of two neighbouring top atoms that aren't dimerised (SiH–H and SiH–H)", "note": "Its own record lists a doubt.", "r²SCAN+rVV10": 1.74, "CCSD(T) on a cluster": 1.91, "HSE06-D3(BJ)": 1.75, "rev-vdW-DF2": 1.51, "RPBE": 1.34, "ωB97M-V": 1.89}, {"member": "with its top layer of Ge, with both atoms from the first of two neighbouring top atoms that aren't dimerised (GeH–H and GeH–H)", "note": "Its own record lists a doubt.", "r²SCAN+rVV10": 0.94, "CCSD(T) on a cluster": 1.15, "HSE06-D3(BJ)": 0.97, "rev-vdW-DF2": 0.65, "RPBE": 0.47, "ωB97M-V": 1.11}, {"member": "with its top three layers of Ge, with both atoms from the first of two neighbouring top atoms that aren't dimerised (GeH–H and GeH–H)", "note": "Its own record lists a doubt.", "r²SCAN+rVV10": 0.84, "CCSD(T) on a cluster": 1.07, "HSE06-D3(BJ)": 0.88, "rev-vdW-DF2": 0.51, "RPBE": 0.34, "ωB97M-V": 1.04}, {"member": "with its top two layers of Ge, with both atoms from the first of two neighbouring top atoms that aren't dimerised (GeH–H and GeH–H)", "note": "Its own record lists a doubt.", "r²SCAN+rVV10": 0.85, "CCSD(T) on a cluster": 1.07, "HSE06-D3(BJ)": 0.89, "rev-vdW-DF2": 0.53, "RPBE": 0.36, "ωB97M-V": 1.03}], "agreement": {"margin": 0.03, "all methods but CCSD(T) on a cluster and RPBE": {"on_each_member's_sign": {"agree": 4, "disagree": 0}, "on_each_pair's_order": {"agree": 5, "disagree": 0, "too_close_to_tell": 1}}, "all methods": {"on_each_member's_sign": {"agree": 4, "disagree": 0}, "on_each_pair's_order": {"agree": 5, "disagree": 0, "too_close_to_tell": 1}}, "HSE06-D3(BJ) against r²SCAN+rVV10": {"on_each_member's_sign": {"agree": 4, "disagree": 0}, "on_each_pair's_order": {"agree": 5, "disagree": 0, "too_close_to_tell": 1}, "mean_difference": 0.03, "mean_absolute_difference_as_percent_of_the_mean_size": 2.7, "mean_absolute_difference_in_changes_between_members_as_percent_of_their_mean_size": 3.6}, "rev-vdW-DF2 against r²SCAN+rVV10": {"on_each_member's_sign": {"agree": 4, "disagree": 0}, "on_each_pair's_order": {"agree": 5, "disagree": 0, "too_close_to_tell": 1}, "mean_difference": -0.292, "mean_absolute_difference_as_percent_of_the_mean_size": 26.8, "mean_absolute_difference_in_changes_between_members_as_percent_of_their_mean_size": 11.8}, "ωB97M-V against r²SCAN+rVV10": {"on_each_member's_sign": {"agree": 4, "disagree": 0}, "on_each_pair's_order": {"agree": 5, "disagree": 0, "too_close_to_tell": 1}, "mean_difference": 0.175, "mean_absolute_difference_as_percent_of_the_mean_size": 16.0, "mean_absolute_difference_in_changes_between_members_as_percent_of_their_mean_size": 5.7}, "CCSD(T) on a cluster against r²SCAN+rVV10": {"on_each_member's_sign": {"agree": 4, "disagree": 0}, "on_each_pair's_order": {"agree": 5, "disagree": 0, "too_close_to_tell": 1}, "mean_difference": 0.208, "mean_absolute_difference_as_percent_of_the_mean_size": 19.0, "mean_absolute_difference_in_changes_between_members_as_percent_of_their_mean_size": 6.8}, "RPBE against r²SCAN+rVV10": {"on_each_member's_sign": {"agree": 4, "disagree": 0}, "on_each_pair's_order": {"agree": 5, "disagree": 0, "too_close_to_tell": 1}, "mean_difference": -0.465, "mean_absolute_difference_as_percent_of_the_mean_size": 42.6, "mean_absolute_difference_in_changes_between_members_as_percent_of_their_mean_size": 11.5}}}]}